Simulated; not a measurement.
{"formula": "Mg4Zn3Sb2O12", "space_group": "C2/c", "property": "band gap under pressure", "method": {"name": "r²SCAN, from cells of slightly less and more volume with the shape and atoms relaxed, at 0 K", "program": "dft", "known_error": "In our tests of r²SCAN on nine mostly stiff crystals without moments, the gap's dE/d ln V was on average 1.0 eV from the measured one and its dE/dP 7 meV per GPa, though a soft crystal's error per GPa can be many times that."}, "notes": ["The slopes leave out spin–orbit coupling, which can change them.", "The remaining notes are on the crystal's structure and ground state.", "The gap of an oxide of Zn, Cd, In or tetravalent Sn in r²SCAN is often half the real one."], "values": {"gap_slope_with_pressure_meV_per_GPa": 25.1, "gap_slope_with_log_volume_eV": -3.64, "least_direct_gap_slope_with_log_volume_eV": -3.6, "hydrostatic_bulk_modulus_GPa": 145}, "structure": {"cell": {"a": 8.561, "b": 8.569, "c": 13.384, "beta": 107.31}, "sites": [["Mg", "4a", 0, 0, 0], ["Mg", "4c", 0.25, 0.25, 0], ["Mg", "8f", 0.0786, 0.2415, 0.1621], ["Zn", "4e", 0, 0.8594, 0.25], ["Zn", "8f", 0.156, 0.3564, 0.5749], ["Sb", "8f", 0.1729, 0.4947, 0.3361], ["O", "8f", 0.0181, 0.2341, 0.0074], ["O", "8f", 0.0737, 0.4924, 0.1757], ["O", "8f", 0.0989, -0.0011, 0.6676], ["O", "8f", 0.1567, 0.2654, 0.3268], ["O", "8f", 0.1766, 0.2751, 0.8364], ["O", "8f", 0.2471, 0.4984, 0.9898]], "relaxed_in": "r²SCAN", "starting_structure": "a guess, made by putting other elements into another crystal's structure, and relaxing or resizing it with learned potentials"}, "ground_state": {"method": "r²SCAN", "program": "dft", "energy_above_hull_meV_per_atom": 2, "band_gap_eV": 2.5, "band_gap_with_spin_orbit_eV": 2.5, "magnetic_order": "none"}, "notes_on_the_results": {"notes": ["With 2% less and more volume (steps of 0.02 in ln V), and the shape and atoms relaxed, the pressure changes by +3.04 and −2.77 GPa, which is a bulk modulus of 145 GPa. Each 1% of volume changes a by 0.31%, b by 0.32% and c by 0.38%, and the angles too.", "The r²SCAN gap changes by +74 meV when squeezed and by −72 meV when stretched, so dE/d ln V is −3.64 eV and dE/dP is 25.1 meV per GPa.", "The least direct gap changes by +74 meV when squeezed and by −70 meV when stretched, so its dE/d ln V is −3.60 eV and its dE/dP is 24.8 meV per GPa."]}, "run_times": {"this_property": ["r²SCAN relaxation in a fixed cell, 7 runs (42 atoms, 96 k-points): from 15 s (2 steps) to 1.7 min (5 steps) on 16 vCPUs, summing to 6.8 min.", "r²SCAN single point with band energies, 3 runs (42 atoms, 24 k-points, bands at 32 k-points): 23 to 32 s each on 16 vCPUs (Intel Xeon), summing to 85 s.", "Together these used 2.2 vCPU-hours."]}}